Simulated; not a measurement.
{"formula": "YAg3Pd4O12", "space_group": "Im-3", "property": "Bader charges", "method": {"name": "r²SCAN, with Bader's analysis of the density", "program": "our DFT code", "known_error": "In our tests on over 100 crystals, our DFT code's and VASP's mean charges of an element differed by 0.01 e in the median, and by about 0.3 e at most, in perchlorates, where our DFT code's match a calculation with all the electrons."}, "notes": ["A Bader charge is not an oxidation state: in a salt it's usually smaller, and in an alloy it also counts how the atoms share the space.", "Our own script averages the atoms' charges, and gives any maximum of the density on a bond between two like atoms of a non-metal or metalloid to those atoms.", "Electrons between the atoms, as in an electride, count as an atom's unless the density has a maximum there."], "caution": "The crystal's structure or ground state is in some doubt; see the notes after the results.", "values": {"mean_charges_e": {"Ag": 1.09, "Y": 2.3, "Pd": 1.38, "O": -0.92}, "mean_basin_volumes_Å3": {"Ag": 14.6, "Y": 12.2, "Pd": 11.3, "O": 10.4}}, "structure": {"cell": {"a": 7.678}, "sites": [["Ag", "6b", 0, 0.5, 0.5], ["Y", "2a", 0, 0, 0], ["Pd", "8c", 0.25, 0.25, 0.25], ["O", "24g", 0, 0.1703, 0.2897]], "relaxed_in": "r²SCAN", "starting_structure": "a calculated one from the Open Quantum Materials Database"}, "ground_state": {"method": "r²SCAN", "program": "our DFT code", "energy_above_hull_meV_per_atom": 72, "magnetic_order": "none"}, "notes_on_the_results": {"notes": ["The remaining notes are on the crystal's structure and ground state.", "By the formula's charges, there are holes on its Ag or its anions, which r²SCAN may spread too far. So the real crystal may have moments or a gap, as most other salts with such holes do in our calculations."]}, "run_times": {"this_property": ["Our DFT code, r²SCAN single point with Bader charges (20 atoms, 8×8×8 k-mesh): 11 s on 16 vCPUs (Intel Xeon)."]}}